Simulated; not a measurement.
{"formula": "Zr2AlGe", "space_group": "P2_1/m", "property": "plasma frequency and Fermi velocity", "method": {"name": "r²SCAN", "program": "The DFT code and BoltzTraP2 26.3.1", "known_error": "In our tests on 28 metals, its plasma frequencies missed the measured ones by 13% in the median and were mostly too high, most of all in the magnets Fe and FeSn, at 1.7 and 2.6 times the measured."}, "notes": ["BoltzTraP2 interpolated the bands from 982 irreducible k-points. The sums over the Fermi surface are at 300 K, without spin–orbit coupling. The plasma frequency is Drude's, unscreened. All electrons are taken to have one mean free path λ, which isn't calculated. Correlations that make electrons heavier are left out."], "structure": {"cell": {"a": 5.472, "b": 3.852, "c": 7.786, "beta": 110.2}, "sites": [["Zr", "2e", 0.2069, 0.25, 0.4251], ["Zr", "2e", 0.7227, 0.25, 0.9317], ["Al", "2e", 0.6219, 0.25, 0.2899], ["Ge", "2e", 0.1335, 0.25, 0.7921]], "relaxed_in": "r²SCAN", "starting_structure": "a calculated one from the Alexandria database"}, "values": {"plasma_frequency_eV": 3.58, "rms_fermi_velocity_1e5_m_per_s": 4.66, "resistivity_times_mean_free_path_1e-16_ohm_m2": 18.3, "lowest_plasma_frequency_eV": 2.56, "highest_plasma_frequency_eV": 4.8, "resistivity_times_mean_free_path_along_best_axis_1e-16_ohm_m2": 10.2, "resistivity_times_mean_free_path_along_worst_axis_1e-16_ohm_m2": 36.1}, "ground_state": {"method": "r²SCAN", "program": "dft", "energy_above_hull_meV_per_atom": 24, "magnetic_order": "none"}, "notes_on_the_results": {"notes": ["The plasma frequency is 4.80 eV along b, 2.98 along a and 2.56 normal to the ab plane, with a root mean square of 3.58. On their own k-mesh, these sums have 0.43 states per eV and atom at the Fermi level.", "The resistivity times λ is 10.2 × 10⁻¹⁶ Ω m² along b, 26.2 at 3° from a and 36.1 at 3° from the normal to the ab plane, with a harmonic mean of 18.3."]}, "run_times": {"this_property": ["r²SCAN single point with band energies, 5 runs (8 atoms, 270 k-points): from 11 s (bands at 144 k-points) to 22 s (bands at 982 k-points) on 16 vCPUs (AMD EPYC), summing to 73 s.", "BoltzTraP2, band interpolation and Boltzmann transport, 3 runs (8 atoms, 5 bands): from 3 s (144 irreducible k-points) to 6 s (982 irreducible k-points) on 4 vCPUs (AMD EPYC), summing to 12 s.", "Together these used 20 vCPU-minutes."]}}